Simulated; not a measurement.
{"material": "amorphous Si₆₇C₂₂N₁₁ at 2.581 g/cm³", "family": "covalent amorphous films", "design": {"base": "Si", "second": "C", "second_percent": 22, "third": "N", "third_percent": 11, "fourth": null, "fourth_percent": 0, "packing": 102}, "nominal_atomic_percent": {"C": 22.0, "N": 11.0, "Si": 67.0}, "method": "One cell of this glass, which learned potentials quenched from the melt and DFT then relaxed. One cell's values scatter about the glass's. Springs hindered gas molecules from forming while it was hot, and where there is Si they also hinder any O from bonding to C or H. The density is an input. So fast a quench leaves far more dangling bonds than a real film has, and the composition may really crystallise or unmix. VASP then calculated the cells in r²SCAN+rVV10 at one k-point, without spin. A cell counts as relaxed if no force is over 0.15 eV/Å. A learned potential proposes how the ions follow a strain or a field, and directions in which it slides are pinned. That can leave one cell's modulus a fifth too high. The moduli are Voigt's averages, an upper bound. Neighbours are counted within 0.4 Å of the sum of their covalent radii but not across four-membered rings, and their means are over the atoms other than hydrogen. The mean bond length averages each kind of bond's median, and leaves out bonds to hydrogen. The formation energy is from the elements' crystals and molecules, whose runs had their own cutoff and k-meshes, with no correction. The electrons' responses are plain r²SCAN's. The spectrum is of independent electrons on a finer mesh, with the empty bands raised by HSE06's shift. The index is at 633 nm, from ε∞ in a finite field, with that spectrum's dispersion. A defect's absorption can pull a cell's index below √ε∞.", "check_against_measurements": {"summary": "Against measurements on deposited films, at their measured densities, this method's mean error, and its root-mean-square error in a change, were: Young's modulus 15% high and 31% (9 cases, and 4 with no value); index 31% high and 76% (10 cases, and 7 with no value); dielectric constant κ 4% low and 23% (13 cases, and 1 with no value). Over amorphous materials of all sorts, they were 1% high and 2% for 50 bond lengths, and 1% high and 13% for 53 coordination numbers. The index did no better than predicting no change. No formation energy or thermal conductivity was compared.", "properties": {"Young's modulus": {"bar": "missed, with an error in a change of 31%, against a bar of 22% and 143% for predicting no change", "least_change_taken_as_resolved": "37%"}, "dielectric constant κ": {"bar": "missed, with an error in a change of 23%, against a bar of 15% and 40% for predicting no change", "least_change_taken_as_resolved": "27%"}, "mean bond length": {"bar": "missed, with an error in a change of 2.7% among films, against a bar of 2% and 22% for predicting no change", "least_change_taken_as_resolved": "4%"}, "mean coordination number": {"bar": "missed, with an error in a change of 13% (15% among films), against a bar of 10% and 69% for predicting no change", "least_change_taken_as_resolved": "17%"}}, "failed": {"refractive index": "an error in a change of 76%, against a bar of 3.5% and 18% for predicting no change"}}, "atoms_in_the_cell": {"C": 22, "N": 12, "Si": 68}, "density_g_per_cm3": 2.581, "youngs_modulus_gpa": 178.204, "mean_coordination": 3.863, "mean_bond_length_angstrom": 2.065, "formation_energy_ev_per_atom": -0.048, "pressure_gpa": -3.011, "bulk_modulus_gpa": 100.588, "shear_modulus_gpa": 73.96, "failures": [], "structure_from_the_learned_potential": {"cubic_cell_side_angstrom": 11.465, "positions_angstrom": {"C": [[6.859, 0.095, 8.656], [5.52, 8.762, 9.812], [7.559, 10.535, 11.459], [7.181, 4.521, 10.57], [5.873, 1.82, 11.199], [4.756, 10.762, 0.965], [6.858, 8.886, 2.466], [5.498, 7.131, 9.452], [10.853, 3.124, 0.872], [9.408, 5.734, 0.577], [2.235, 3.294, 1.985], [0.339, 1.366, 10.165], [0.903, 5.89, 1.381], [3.97, 11.216, 9.599], [6.49, 5.722, 1.889], [8.702, 9.295, 9.294], [8.766, 1.669, 10.707], [4.579, 7.625, 0.816], [10.14, 3.91, 9.491], [9.584, 0.932, 2.597], [4.31, 4.572, 0.028], [7.837, 3.194, 1.77]], "N": [[2.596, 6.725, 10.271], [6.732, 0.65, 2.39], [3.007, 1.726, 11.29], [3.679, 5.666, 2.667], [9.843, 0.275, 8.251], [11.38, 6.4, 10.124], [8.708, 6.417, 9.172], [8.203, 10.086, 6.441], [5.011, 3.024, 2.392], [1.513, 4.068, 10.563], [7.469, 7.56, 11.348], [1.508, 5.358, 4.227]], "Si": [[0.357, 9.968, 4.073], [1.28, 5.864, 10.994], [2.688, 2.204, 5.173], [5.021, 10.417, 4.67], [9.868, 5.598, 10.204], [3.516, 2.192, 2.89], [2.064, 5.069, 2.619], [2.839, 3.407, 0.21], [2.218, 8.053, 9.069], [9.488, 7.692, 0.784], [10.922, 1.869, 3.61], [4.573, 4.934, 6.471], [0.348, 7.718, 1.693], [11.379, 3.11, 10.601], [1.528, 0.708, 11.45], [7.916, 3.423, 3.722], [10.236, 3.601, 7.581], [10.87, 1.285, 7.203], [3.933, 10.015, 6.724], [4.402, 0.714, 11.123], [8.446, 10.678, 8.084], [7.219, 11.199, 5.447], [6.775, 4.67, 5.543], [3.903, 7.417, 2.592], [7.233, 9.052, 10.423], [8.386, 3.3, 9.706], [7.977, 0.998, 3.593], [6.665, 1.28, 7.129], [9.246, 2.148, 1.096], [0.155, 7.154, 8.554], [10.709, 4.862, 1.597], [2.078, 9.082, 2.67], [2.327, 4.572, 5.583], [7.223, 0.676, 10.468], [0.613, 0.686, 5.228], [2.533, 10.112, 10.358], [6.746, 7.089, 5.72], [1.981, 3.822, 8.738], [4.951, 4.766, 1.868], [10.191, 10.616, 2.412], [9.438, 9.979, 11.052], [6.391, 7.42, 1.314], [6.302, 2.145, 1.586], [1.229, 1.571, 8.531], [0.574, 5.174, 7.17], [11.403, 5.842, 4.901], [7.846, 3.358, 7.307], [5.559, 3.593, 10.458], [4.364, 1.842, 6.852], [8.677, 8.389, 6.176], [7.178, 6.336, 10.017], [6.535, 10.579, 1.553], [5.315, 10.294, 8.678], [3.12, 0.318, 8.055], [3.034, 7.86, 6.882], [9.352, 7.84, 8.366], [4.363, 9.214, 11.403], [4.298, 3.612, 8.377], [10.145, 0.553, 9.977], [0.751, 2.174, 1.788], [10.353, 8.065, 4.467], [3.73, 11.059, 2.569], [8.756, 8.745, 2.703], [10.148, 4.169, 3.836], [7.738, 4.847, 0.94], [5.097, 6.999, 7.524], [5.699, 8.322, 3.906], [4.214, 6.418, 10.848]]}}, "structure_relaxed_by_dft": {"cubic_cell_side_angstrom": 11.465, "positions_angstrom": {"C": [[6.843, 0.093, 8.657], [5.525, 8.758, 9.823], [7.563, 10.54, 11.459], [7.181, 4.526, 10.575], [5.869, 1.83, 11.192], [4.765, 10.768, 0.952], [6.862, 8.891, 2.472], [5.516, 7.14, 9.461], [10.854, 3.1, 0.869], [9.41, 5.71, 0.573], [2.24, 3.292, 1.981], [0.334, 1.343, 10.164], [0.892, 5.883, 1.385], [3.95, 11.205, 9.607], [6.514, 5.727, 1.914], [8.712, 9.297, 9.291], [8.755, 1.665, 10.702], [4.585, 7.621, 0.819], [10.146, 3.901, 9.482], [9.589, 0.918, 2.601], [4.316, 4.575, 0.047], [7.837, 3.188, 1.756]], "N": [[2.591, 6.737, 10.286], [6.736, 0.658, 2.386], [3.002, 1.723, 11.283], [3.68, 5.663, 2.682], [9.818, 0.295, 8.233], [11.38, 6.397, 10.139], [8.716, 6.419, 9.18], [8.182, 10.08, 6.436], [5.028, 3.029, 2.403], [1.518, 4.062, 10.564], [7.495, 7.555, 11.353], [1.485, 5.348, 4.213]], "Si": [[0.352, 9.966, 4.013], [1.279, 5.855, 10.995], [2.708, 2.226, 5.176], [5.022, 10.427, 4.666], [9.878, 5.584, 10.202], [3.526, 2.21, 2.892], [2.063, 5.063, 2.607], [2.853, 3.403, 0.22], [2.191, 8.076, 9.104], [9.453, 7.668, 0.758], [10.945, 1.853, 3.603], [4.553, 5.0, 6.507], [0.328, 7.721, 1.676], [11.374, 3.09, 10.598], [1.528, 0.713, 11.455], [7.895, 3.423, 3.714], [10.249, 3.591, 7.572], [10.865, 1.282, 7.192], [3.957, 10.029, 6.72], [4.403, 0.716, 11.115], [8.424, 10.678, 8.081], [7.207, 11.195, 5.438], [6.766, 4.695, 5.556], [3.911, 7.414, 2.596], [7.237, 9.058, 10.424], [8.388, 3.3, 9.714], [7.975, 0.995, 3.597], [6.647, 1.276, 7.118], [9.235, 2.132, 1.086], [0.157, 7.146, 8.559], [10.71, 4.832, 1.581], [2.129, 9.102, 2.692], [2.31, 4.586, 5.578], [7.214, 0.672, 10.467], [0.622, 0.676, 5.235], [2.518, 10.104, 10.372], [6.74, 7.11, 5.744], [1.992, 3.783, 8.756], [4.963, 4.773, 1.877], [10.18, 10.606, 2.318], [9.448, 9.986, 11.067], [6.396, 7.424, 1.322], [6.303, 2.143, 1.573], [1.227, 1.555, 8.523], [0.6, 5.157, 7.215], [11.373, 5.81, 4.867], [7.849, 3.348, 7.315], [5.56, 3.601, 10.464], [4.359, 1.87, 6.888], [8.672, 8.381, 6.19], [7.185, 6.332, 10.014], [6.54, 10.585, 1.549], [5.31, 10.297, 8.682], [3.126, 0.324, 8.05], [3.035, 7.906, 6.9], [9.359, 7.839, 8.369], [4.367, 9.211, 11.399], [4.303, 3.646, 8.39], [10.125, 0.555, 9.964], [0.762, 2.165, 1.78], [10.333, 8.082, 4.446], [3.762, 11.07, 2.561], [8.755, 8.737, 2.684], [10.136, 4.124, 3.828], [7.74, 4.847, 0.938], [5.106, 7.047, 7.546], [5.703, 8.326, 3.918], [4.216, 6.415, 10.856]]}}, "run_times": ["melt and quenches on learned NEPs in LAMMPS, and an anneal on PET-MAD-S 1.6, 6 runs (98 to 102 atoms): 4,020 to 4,595 s each on 4 vCPUs (AMD EPYC).", "r²SCAN+rVV10 relaxation in VASP, 6 runs (98 to 102 atoms): 356 to 1,015 s each on 16 vCPUs (AMD EPYC, Intel Xeon).", "r²SCAN response to a field in VASP, with no result, 2 runs: 66 to 5,238 s each on 16 vCPUs (AMD EPYC, Intel Xeon).", "r²SCAN+rVV10 elastic constants in VASP, 6 runs (98 to 102 atoms): 555 to 1,325 s each on 16 vCPUs (AMD EPYC, Intel Xeon).", "HSE06 levels in VASP, 4 runs (98 to 102 atoms): 98 to 153 s each on 16 vCPUs (AMD EPYC).", "r²SCAN optical spectrum in VASP, 4 runs (98 to 102 atoms): 437 to 656 s each on 16 vCPUs (AMD EPYC, Intel Xeon).", "r²SCAN response to a field in VASP, 2 runs (102 atoms): 1,571 to 1,636 s each on 16 vCPUs (AMD EPYC).", "r²SCAN+rVV10 force constants in VASP, 2 runs (102 atoms): 343 to 433 s each on 16 vCPUs (Intel Xeon)."]}